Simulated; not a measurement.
{"formula": "TlZnGaO4", "space_group": "R3m", "property": "orbital make-up of the electronic states", "method": {"name": "r²SCAN, with Löwdin's projections of the states", "program": "our DFT code", "known_error": "In our tests on 61 crystals, our DFT code and VASP agreed within 0.05 eV on a centre and 1 point on a share nine times in ten, but another choice of orbitals often changes a share by 10 to 60% of itself, and typically moves a centre by 0.1 eV, or by 0.3 for an early metal's d and 0.7 for a metal's p."}, "notes": ["Our DFT code projects the states on free atoms' orbitals, made orthogonal by Löwdin's method, and our own script averages over energy, so counts and shares are approximate.", "A shell's centre is the mean energy of the middle 80% of its filled states, over all its element's atoms, and its marks are the means around their 10% and 90% points. Its count includes its share of the bonds, so a formally empty shell has one too.", "What a shell has below the lowest energy that is counted, as in the 2s bands of N, O and F, is left out, so its count can be short.", "In our tests against measurement (in arXiv:1505.05245 and arXiv:2007.11150), r²SCAN put the d states of Zn and Cd 1.6 to 3.2 eV too high.", "Energies are from the valence-band top, and states are counted down to −12 eV, or −17 for Tl 6s, Zn 3d and Ga 4s. A shell may have gaps between its marks, so its centre is a mean and needn't be a level. Weight in a distant band can pull a mark far out, and the centre too.", "The shares of the highest filled and the lowest empty state are means over any states that are degenerate with them. Those within 0.3 eV can differ, since a flatter band nearby can outweigh that state.", "The rest of the states lies in shells that aren't named, such as most elements' outer s, or in no orbital, as between the atoms. At the lowest empty state it is so large that the named shells are a poor description. Most metals' empty p shells aren't projected on, so their neighbours' counts and shares take in part of that weight.", "These states are calculated without spin–orbit coupling, which would split Tl 6p.", "The remaining notes are on the crystal's structure and ground state.", "The gap of an oxide of Zn, Cd, In or tetravalent Sn in r²SCAN is often half the real one."], "structure": {"cell": {"a": 3.379, "c": 25.946}, "sites": [["Tl", "3a", 0, 0, 0], ["Zn", "3a", 0, 0, 0.2136], ["Ga", "3a", 0, 0, 0.7861], ["O", "3a", 0, 0, 0.1211], ["O", "3a", 0, 0, 0.2897], ["O", "3a", 0, 0, 0.7117], ["O", "3a", 0, 0, 0.8613]], "relaxed_in": "r²SCAN", "starting_structure": "a calculated one, made by putting other elements into a structure from the Materials Project or the Crystallography Open Database and relaxing it with the learned potential PET-OMat"}, "values": {"filled_shells": {"Tl 6s": {"electrons_per_atom": 0.8, "centre_eV": -5.29, "lower_mark_eV": -6.2, "upper_mark_eV": -3.5}, "Tl 6p": {"electrons_per_atom": 0.7, "centre_eV": -3.06, "lower_mark_eV": -6.0, "upper_mark_eV": -1.4}, "Zn 3d": {"electrons_per_atom": 9.9, "centre_eV": -4.04, "lower_mark_eV": -5.1, "upper_mark_eV": -1.9}, "Ga 4s": {"electrons_per_atom": 0.5, "centre_eV": -5.92, "lower_mark_eV": -7.1, "upper_mark_eV": -3.9}, "Ga 4p": {"electrons_per_atom": 0.8, "centre_eV": -3.87, "lower_mark_eV": -5.8, "upper_mark_eV": -1.9}, "O 2p": {"electrons_per_atom": 5.0, "centre_eV": -2.53, "lower_mark_eV": -5.6, "upper_mark_eV": -0.4}}, "shares_within_0.3_eV_of_the_valence_band_top_percent": {"O 2p": 83, "Zn 3d": 12, "the rest": 4}, "shares_within_0.3_eV_of_the_conduction_band_bottom_percent": {"Tl 6s": 27, "O 2p": 19, "Ga 4s": 15, "Tl 6p": 1, "Ga 4p": 1, "Zn 3d": 1, "the rest": 36}, "shares_of_the_highest_filled_state_percent": {"O 2p": 77, "Zn 3d": 20, "the rest": 3}, "shares_of_the_lowest_empty_state_percent": {"Tl 6s": 29, "Ga 4s": 17, "O 2p": 11, "Tl 6p": 1, "the rest": 42}}, "ground_state": {"method": "r²SCAN", "program": "our DFT code", "energy_above_hull_meV_per_atom": 41, "magnetic_order": "none"}, "run_times": {"this_property": ["Our DFT code, r²SCAN single point with density of states (7 atoms, 10×10×10 k-mesh, 19×19×19 k-mesh for the density of states): 43 s on 16 vCPUs (Intel Xeon)."]}}